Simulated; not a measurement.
{"formula": "KEuPO4", "space_group": "Pnma", "property": "relaxed structure and formation energy", "method": {"name": "r²SCAN", "program": "dft", "known_error": "On oxides and halides in our tests, it missed measured formation enthalpies by 0.07 eV per atom and volumes by 1% on average. Its competing phases and elements may have used one too. Put on one zero, their energies agreed within 0.13 meV per atom in nine of ten, but about one magnetic run in fifty ended in another state."}, "notes": ["A learned potential took the relaxation's first steps, and DFT finished it. No distortion of lower symmetry was looked for, except any that an order of spins or orbitals brings, so the crystal may be unstable against one.", "The hull is built from a list of measured and predicted phases of these elements, in the same method. Most of those were relaxed by a learned potential and then loosely by DFT, which in a few left the potential's cell as it was.", "A label such as O1 counts that element's sites, in the structure's order.", "The formation energy is relative to bcc K, distorted bcc Eu (antiferromagnetic in r²SCAN), black P (measured enthalpies usually start from red P or else from white P, which lies higher) and O₂ molecules.", "Our list of phases has no other structure of this formula, so none was compared.", "r²SCAN can make the volume of a compound of divalent Eu 5% too small.", "r²SCAN can choose the wrong magnetic order, or give one to a crystal that really has none."], "caution": "Some of these results are doubtful; see the notes after them.", "values": {"formation_energy_eV_per_atom": -2.86, "energy_above_hull_meV_per_atom": 0, "cohesive_energy_eV_per_atom": 5.4, "band_gap_eV": 1.24, "gap_is_direct": true, "least_direct_gap_eV": 1.24, "density_g_per_cm3": 4.85, "volume_Å3_per_atom": 13.99, "magnetic_order": "ferromagnetic", "kind_of_order_is_decided_in_this_method": false, "net_moment_μB_per_formula_unit": 7.0, "dimensions_of_bonding": 3, "is_polar": false, "nearest_neighbours_Å": {"P–O": 1.54, "Eu–O": 2.56, "K–O": 2.65}, "neighbours": {"K": "10 O at 2.65 to 3.05 Å [1 more O at 3.42 Å]", "Eu": "9 O at 2.56 to 3.00 Å", "P": "4 O (1 at 1.54 and 3 at 1.55 Å)", "O1": "1 P at 1.54 Å, 3 Eu (1 at 2.62 and 2 at 3.00 Å) and 1 K at 2.65 Å", "O2": "1 P at 1.55 Å, 2 Eu at 2.58 and 2.69 Å and 3 K (2 at 2.79 and 1 at 2.95 Å)", "O3": "1 P at 1.55 Å, 2 Eu at 2.56 and 2.62 Å and 3 K (1 at 2.83, 1 at 2.94 and 1 at 3.05 Å)"}, "shortest_distances_of_other_pairs_Å": {"K–P": 3.15, "Eu–P": 3.17, "K–Eu": 3.67, "Eu–Eu": 3.82, "K–K": 3.95}, "lowest_mixture_of_other_formulas": [{"formula": "Eu5O(PO4)3", "space_group": "P6_3/m", "share_of_atoms": 0.56, "formation_energy_eV_per_atom": -3.148, "structure_is_from": "the Materials Project"}, {"formula": "K3PO4", "space_group": "Pnma", "share_of_atoms": 0.297, "formation_energy_eV_per_atom": -2.393, "structure_is_from": "the Materials Project"}, {"formula": "K3Eu(PO4)2", "space_group": "P2_1/m", "share_of_atoms": 0.133, "formation_energy_eV_per_atom": -2.698, "structure_is_from": "the Materials Project"}, {"formula": "K3P7", "space_group": "P4_1", "share_of_atoms": 0.009, "formation_energy_eV_per_atom": -0.508, "structure_is_by_analogy": true}], "energy_above_that_mixture_meV_per_atom": -21}, "measured": ["Measured at an unlisted temperature: a = 7.359 Å, b = 5.569 Å and c = 9.630 Å (Wu et al., Zeitschrift für anorganische und allgemeine Chemie 610, 135, 1992; COD 1536679). The relaxed volume is 0.8% smaller. Only the cell is compared, since that entry's coordinates are uncertain.", "Measured: volume 14.10 Å³/atom (diffraction)."], "structure": {"cell": {"a": 7.335, "b": 5.539, "c": 9.638}, "sites": [["K", "4c", 0.1564, 0.25, 0.0845], ["Eu", "4c", -0.0024, 0.25, 0.6954], ["P", "4c", 0.2274, 0.25, 0.4167], ["O", "4c", 0.0175, 0.25, 0.4236], ["O", "4c", 0.306, 0.25, 0.5661], ["O", "8d", 0.2078, 0.5212, 0.8393]], "relaxed_in": "r²SCAN", "before_relaxation": {"source": "a calculated one from the Materials Project", "space_group": "Pnma", "cell": {"a": 7.427, "b": 5.623, "c": 9.777}, "sites": [["K", "4c", 0.1575, 0.25, 0.0816], ["Eu", "4c", 0.0029, 0.25, 0.6949], ["P", "4c", 0.2249, 0.25, 0.4151], ["O", "4c", 0.0163, 0.25, 0.4271], ["O", "4c", 0.3081, 0.25, 0.5624], ["O", "8d", 0.2138, 0.5222, 0.8366]]}}, "notes_on_the_results": {"notes": ["Through its 9 O, Eu shares faces with 2 Eu, edges with 2 Eu and 3 P, and corners with 2 Eu and 3 P. Through its 4 O, P shares edges with 3 Eu, and corners with 3 Eu. That count leaves out K.", "The relaxed crystal is itself among the listed phases, one from the Materials Project, and the Materials Project or the COD lists a sample in its space group.", "Going by its formulas, the lowest mixture of competing phases holds more trivalent Eu than the crystal does. r²SCAN binds that ion too weakly, and so puts the crystal too low against that mixture.", "The magnetic order is undecided, since the lowest states are too close to rank with confidence.", "The gap depends on the order: in r²SCAN and on the same k-points, another state, with opposed spins and no net moment, has a gap that is 0.17 eV wider.", "The band gap is direct, at Γ. Both edges of the gap belong to the majority spin. r²SCAN puts europium's filled 4f states too high, so the real gap may be much wider than r²SCAN's."]}, "run_times": {"relaxation_and_ground_state": ["The learned potential PET-OMat, first guess at the structure, which DFT may not use (28 atoms): 11 s on 4 vCPUs (AMD EPYC).", "r²SCAN single point, 6 runs (28 atoms, spin-polarised): from 33 s (24 k-points) to 50 s (24 k-points, light settings) on 4 vCPUs (AMD EPYC), summing to 3.9 min.", "r²SCAN single point, 12 runs (spin-polarised): from 9 s (28 atoms, 24 k-points, light settings) to 83 s (56 atoms, 48 k-points) on 16 vCPUs (AMD EPYC), summing to 5.7 min.", "r²SCAN relaxation (28 atoms, 24 k-points, spin-polarised, 6 steps): 18 s on 16 vCPUs (AMD EPYC).", "r²SCAN single point with band energies, 2 runs (28 atoms, 96 k-points, spin-polarised): 23 s (bands at 18 k-points) and 46 s (bands at 57 k-points) on 16 vCPUs (AMD EPYC).", "Together these used 2.2 vCPU-hours."]}}